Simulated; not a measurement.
{"formula": "FeSn", "space_group": "P6/mmm", "property": "lattice thermal conductivity", "of": {"temperature_K": 300}, "method": {"name": "the phonons' Boltzmann equation with three-phonon, four-phonon and isotope scattering but none by electrons or spins, and wave-like tunnelling between branches, on forces from r²SCAN", "program": "The DFT code, phono3py 4.13 and FourPhonon 1.3, with our own scripts for the force constants", "known_error": "In our test on six metals, against the lattice's part in published calculations that have the electrons' scattering, three came within 15% and three were about 2 to 4 times too high, and four carbides and nitrides that we checked for their high values were 4 to 9 times too high."}, "notes": ["The conductivity is a mean over directions, for the perfect lattice as it is at 0 K, whether or not that survives to this temperature.", "The force constants were fitted to the forces in 92 randomly displaced supercells, without the long-range forces of Born charges, which need a gap.", "The forces are those of the ferromagnetic state that was calculated, at 0 K. Heat that the spins carry is left out, and so is their scattering of phonons. That scattering would lower the lattice's part, above all where the spins are disordered.", "In r²SCAN the crystal has no gap, or one of under 0.1 eV. Heat that electrons carry, which is most of a good metal's, is left out, and so is their scattering of phonons. In our test, InAs, InSb and black phosphorus, whose calculated gaps are under 0.1 eV, came within 13% of their measured conductivities. Cu, TiC and θ-TaN came within 15% of the lattice's part in published calculations that have that scattering, but W was 4 times as high. Al was about 2 to 3.5 times as high as published even without it. TiN, HfN, TaC and NbC, which were checked for their high values, were 4 to 9 times as high as published lattice parts.", "The strongest bonds set the cubic forces' share, which says little of a loosely held atom.", "The carriers' medians are weighted by the heat that each mode carries, and that of the free path needn't be the product of the other two. These medians follow whichever modes still carry the heat, so more scattering can raise them.", "Branches are counted from the lowest at each wavevector.", "The phonons' mesh has 2,535 wavevectors, and a listed mode's share of the heat is that of all its equivalent wavevectors together. The modes nearest Γ also stand for the longer waves that the mesh misses, so their shares, and those of the lowest frequencies, depend on the mesh.", "Tunnelling between branches is in the conductivity, and is left out of the shares of the heat and of the medians. Tunnelling isn't calculated again for any figure in grains, with one isotope or without four-phonon scattering.", "The grains' walls are taken to scatter every phonon.", "The heat capacity and the diffusivity too are the vibrations' alone.", "The supercells' electrons are smeared by 0.2 eV, which weakens any anomaly that comes from the Fermi surface.", "Wavevectors q are in the reciprocal axes of the conventional cell.", "The values leave out spin–orbit coupling.", "The remaining notes are on the crystal's structure and ground state.", "r²SCAN puts the magnetic metals Cr, Fe and Co too low in energy beside many of their compounds, so one that has been made can seem unstable, most of all where that element is among its competing phases. r²SCAN puts grey tin, the reference for Sn, about 0.1 eV per atom too far below white tin, the metal (against the real difference in Mehl et al., arXiv:2010.07168). So a metal's formation energy can be about 0.1 eV too high for each Sn atom, as our fit to measured intermetallics also finds, with a wide scatter. That changes its energy above the hull only where elemental Sn is a competing phase.", "r²SCAN can give a metal moments that are too large, or that the real one lacks, and can choose the wrong order."], "values": {"conductivity_W_per_m_K": 6.1, "conductivity_by_axis_W_per_m_K": {"a": 6.2, "b": 6.2, "c": 6.0}, "isotopically_pure_conductivity_W_per_m_K": 6.3, "conductivity_in_100_nm_grains_W_per_m_K": 4.3, "lattice_thermal_diffusivity_mm2_per_s": 2.9, "isochoric_heat_capacity_MJ_per_m3_K": 2.14, "heat_carriers": {"median_free_path_nm": 18, "median_speed_km_per_s": 2.2, "median_lifetime_ps": 8.8, "percent_of_heat_capacity_that_carries_half_the_heat": 2.6}, "frequency_below_which_heat_is_carried_cm-1": {"50%": 66, "90%": 209}, "percent_of_heat_by_frequency_cm-1": {"0 to 25": 12, "25 to 50": 27, "50 to 75": 13, "75 to 100": 8, "100 to 125": 17, "125 to 150": 7, "150 to 175": 2, "175 to 200": 2, "200 to 225": 5, "225 to 250": 5, "over 250": 1}, "percent_of_heat_by_branch": {"1": 13, "2": 18, "3": 23, "4": 6, "5": 10, "6": 7, "7 to 18": 21}, "modes_that_carry_the_most_heat": [{"branch": 3, "at": "q = (1/13, 0, 0)", "equivalent_wavevectors": 6, "frequency_cm-1": 26, "speed_km_per_s": 4.6, "lifetime_ps": 68, "percent_of_heat": 4.0}, {"branch": 3, "at": "q = (1/13, 0, 1/15)", "equivalent_wavevectors": 12, "frequency_cm-1": 32, "speed_km_per_s": 4.2, "lifetime_ps": 48, "percent_of_heat": 3.9}, {"branch": 2, "at": "q = (1/13, 0, 1/15)", "equivalent_wavevectors": 12, "frequency_cm-1": 22, "speed_km_per_s": 2.9, "lifetime_ps": 64, "percent_of_heat": 2.4}, {"branch": 3, "at": "q = (0, 0, 1/15)", "equivalent_wavevectors": 2, "frequency_cm-1": 23, "speed_km_per_s": 4.5, "lifetime_ps": 110, "percent_of_heat": 2.0}, {"branch": 1, "at": "q = (1/13, 0, 0)", "equivalent_wavevectors": 6, "frequency_cm-1": 13, "speed_km_per_s": 2.3, "lifetime_ps": 120, "percent_of_heat": 1.8}, {"branch": 1, "at": "q = (1/13, 0, 1/15)", "equivalent_wavevectors": 12, "frequency_cm-1": 18, "speed_km_per_s": 2.4, "lifetime_ps": 66, "percent_of_heat": 1.8}, {"branch": 2, "at": "q = (1/13, 0, 0)", "equivalent_wavevectors": 6, "frequency_cm-1": 14, "speed_km_per_s": 2.5, "lifetime_ps": 96, "percent_of_heat": 1.6}, {"branch": 3, "at": "q = (1/13, 1/13, 1/15)", "equivalent_wavevectors": 12, "frequency_cm-1": 48, "speed_km_per_s": 4.1, "lifetime_ps": 24, "percent_of_heat": 1.5}], "heat_capacity_weighted_anharmonic_linewidth_percent_of_frequency": 1.4, "cubic_forces_at_classical_thermal_displacements_percent_of_harmonic": 16, "four_phonon_percent_of_heat_carrying_phonons_scattering": 8, "tunnelling_percent_of_conductivity": 2}, "structure": {"cell": {"a": 5.31, "c": 4.515}, "sites": [["Fe", "3f", 0.5, 0, 0], ["Sn", "1a", 0, 0, 0], ["Sn", "2d", "1/3", "2/3", 0.5]], "relaxed_in": "r²SCAN", "starting_structure": "a measured one from the Crystallography Open Database"}, "ground_state": {"method": "r²SCAN", "program": "dft", "energy_above_hull_meV_per_atom": 69, "magnetic_order": "ferromagnetic"}, "notes_on_the_results": {"notes": ["The conductivity would be 10% higher without four-phonon scattering, and 1% lower in the relaxation-time approximation.", "Our own correction for the longest sound waves, which phono3py's mesh samples poorly, gives 8% of the conductivity.", "A separate calculation of its harmonic spectrum, by frozen waves, found no imaginary mode at its own wavevectors."]}, "run_times": {"this_property": ["Drawing of randomly displaced supercells: 1 s on 4 vCPUs (AMD EPYC).", "r²SCAN single point, 96 runs (spin-polarised): from 22 s (18 atoms, 60 k-points) to 2.1 min (30 atoms, 112 k-points) on 16 vCPUs, summing to 75 min.", "phono3py and FourPhonon, phonon Boltzmann transport with three-phonon scattering and randomly sampled four-phonon processes, after a fit of force constants to given forces (6 atoms, 2,535 three-phonon q-points): 5.1 min on 16 vCPUs (AMD EPYC).", "Together these used 21 vCPU-hours."]}}